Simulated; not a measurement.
{"material": "amorphous N₅₅Si₃₀B₁₅ at 2.854 g/cm³", "nominal_atomic_percent": {"B": 15.0, "N": 55.0, "Si": 30.0}, "how_its_cells_were_made": "Learned potentials (NEPs) cooled 6 melts of about 100 atoms (starting temperature 5000 to 6100 K) at 11 to 200 K/ps, at the stated density. Of several coolings of each, the amorphous one of lowest energy was annealed by the learned potential PET-MAD. The amorphous ones were 6 from the NEP fitted to PBEsol. VASP, in r²SCAN+rVV10 without spin, then relaxed each glass's atoms at 0 K. Springs hindered gas molecules from forming while it was hot. The density is an input. So fast a quench leaves far more dangling bonds than a real film has, and the composition may really crystallise or unmix.", "cell": "Number 3 of 6. One cell's values scatter about the glass's.", "atoms_in_the_cell": {"B": 15, "N": 55, "Si": 30}, "structure": {"method": "A learned potential's quench, last relaxed in r²SCAN+rVV10 by our DFT code.", "cubic_cell_side_angstrom": 10.108, "positions_angstrom": {"B": [[9.64, 1.64, 9.87], [6.92, 0.76, 3.22], [7.14, 8.2, 4.16], [7.5, 7.67, 8.02], [8.2, 3.2, 8.2], [0.47, 4.54, 2.05], [7.54, 7.29, 0.45], [0.61, 2.96, 5.69], [5.31, 8.83, 2.71], [0.33, 3.66, 9.89], [1.3, 8.1, 4.83], [0.46, 0.22, 6.28], [9.93, 9.61, 8.88], [2.94, 7.96, 8.84], [2.14, 3.54, 3.67]], "N": [[0.6, 5.92, 7.31], [8.56, 5.17, 5.37], [6.84, 4.37, 0.26], [5.46, 2.81, 2.04], [8.02, 6.44, 1.51], [7.27, 6.84, 9.22], [9.31, 0.24, 10.02], [5.03, 7.08, 6.13], [5.58, 4.93, 7.91], [4.74, 2.85, 9.29], [1.95, 6.69, 1.24], [1.05, 0.93, 3.01], [1.84, 0.39, 5.79], [1.49, 3.53, 2.36], [0.27, 0.33, 7.75], [2.8, 1.12, 8.27], [9.93, 8.33, 1.69], [0.16, 8.17, 8.95], [9.31, 2.76, 9.1], [4.04, 8.57, 2.03], [1.71, 4.47, 9.38], [9.8, 4.38, 0.87], [7.34, 8.77, 0.64], [6.55, 8.8, 7.97], [7.97, 3.83, 2.84], [3.49, 6.63, 8.93], [3.12, 4.94, 6.75], [7.04, 9.0, 5.34], [7.07, 2.47, 7.84], [0.46, 7.99, 5.84], [1.77, 3.32, 5.02], [8.32, 0.58, 2.78], [3.64, 6.36, 3.54], [5.7, 4.97, 3.81], [3.3, 1.2, 1.19], [4.08, 4.86, 1.1], [8.36, 4.68, 8.06], [10.09, 5.46, 3.1], [4.61, 10.03, 6.3], [2.41, 8.82, 9.98], [2.05, 8.54, 3.8], [5.82, 0.07, 2.54], [3.76, 1.01, 3.95], [4.61, 2.71, 6.24], [8.49, 7.8, 3.96], [4.86, 10.09, 9.78], [2.57, 8.4, 7.5], [9.5, 0.05, 5.32], [8.38, 7.38, 6.97], [5.91, 7.82, 3.5], [3.52, 3.74, 3.8], [0.94, 2.08, 0.11], [0.92, 3.06, 7.17], [9.6, 2.69, 4.71], [6.37, 1.79, 4.22]], "Si": [[5.57, 3.18, 7.69], [8.73, 9.59, 1.38], [4.23, 4.91, 2.84], [0.96, 7.96, 0.43], [2.99, 10.02, 7.0], [3.37, 3.72, 5.56], [9.08, 4.3, 4.12], [5.75, 8.72, 6.4], [1.16, 1.76, 8.29], [1.64, 1.93, 1.7], [0.95, 7.57, 7.45], [3.61, 9.54, 0.75], [2.84, 7.47, 2.6], [2.79, 5.56, 0.14], [9.0, 5.69, 6.84], [8.77, 8.5, 5.55], [6.99, 5.21, 8.86], [6.43, 3.42, 3.42], [2.22, 0.25, 4.1], [1.62, 4.61, 7.66], [4.32, 5.98, 7.41], [4.96, 1.32, 5.25], [9.56, 1.12, 3.96], [6.34, 9.38, 9.5], [8.14, 4.7, 1.34], [5.3, 3.72, 0.57], [3.93, 1.44, 9.48], [5.15, 6.55, 4.41], [4.64, 1.37, 2.5], [9.2, 6.95, 2.66]]}}, "density": {"method": "It's an input.", "g_per_cm3": 2.85}, "pressure": {"method": "The static pressure at that density, in r²SCAN+rVV10 by our DFT code.", "known_error": "It was within 1.5 GPa of VASP's in 19 films. It depends on the quench, and isn't a prediction of a deposited film's stress.", "gpa": -2.7}, "thermal_conductivity": {"method": "Calculated by the harmonic theory of Allen and Feldman, in r²SCAN+rVV10 without spin, by our plane-wave PAW DFT code. That relaxed the cell's atoms again at its volume, to 0.003 eV/Å, and found its force constants by perturbation theory, at 500 eV and the k-point (¼, ¼, ¼). They were interpolated to 4×4×4 wavevectors, with the long-ranged forces of the Born charges. A mode's diffusivity sums its couplings to the others by the heat flux, and we gave that sum's delta function a Gaussian's standard deviation of 2 meV, which is four spacings of the lower half of the modes. The modes have Bose–Einstein statistics, and the structure is frozen at every temperature. Anharmonicity, the long free paths of sound waves, any electrons' heat and a film's interfaces are left out.", "known_error": "It failed its check, and can read far too low. For 17 films of silicon nitride, silicon and carbon at room temperature, it gave a median 0.7 of the measured value, and 0.4 to 1.0 for eight in ten. It told them apart no better than one constant does. Hydrogenated silicon came out at a third of the measured value, and a bulk diamond-like carbon at under a tenth. Three carbon films read 0.8 to 1.5 at room temperature, and 0.4 to 0.9 at 100 K.", "cautions": ["Some of these results are doubtful; see the notes after them."], "at_300_k_w_per_m_k": 1.43, "along_x_y_and_z_at_300_k_w_per_m_k": [1.29, 1.42, 1.59], "by_temperature_w_per_m_k": {"100 K": 0.494, "150 K": 0.823, "200 K": 1.09, "250 K": 1.28, "300 K": 1.43, "400 K": 1.64, "500 K": 1.76, "600 K": 1.84}, "notes_on_the_results": {"cautions": ["In this cell, halving or doubling the Gaussian changes the value at 100 K by 19%."]}}, "dielectric_response": {"method": "Perturbation theory in r²SCAN+rVV10 by our DFT code, on a shifted 2×2×2 mesh, with the ions' part from the harmonic modes at Γ. One soft mode can dominate that part in a cell.", "known_error": "These weren't checked against measurements, and defect levels in a quenched cell's gap can inflate them. In 16 cells the electronic constant was a median 7% above that of a method in VASP, and the static one 11%.", "electronic_dielectric_constant": 4.28, "static_dielectric_constant": 8.32, "mean_born_charges_e": {"B": 2.04, "N": -2.4, "Si": 3.39}}, "run_times": ["r²SCAN+rVV10 relaxation, perturbation theory with a field and Allen–Feldman sums in our DFT code (100 atoms): 510 s on 16 vCPUs (AMD EPYC)."]}